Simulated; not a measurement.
{"formula": "TiCrAlC", "space_group": "P-3m1", "property": "plasma frequency and Fermi velocity", "method": {"name": "r²SCAN", "program": "The DFT code and BoltzTraP2 26.3.1", "known_error": "In our tests on 28 metals, its plasma frequencies missed the measured ones by 13% in the median and were mostly too high, most of all in the magnets Fe and FeSn, at 1.7 and 2.6 times the measured."}, "notes": ["BoltzTraP2 interpolated the bands from 7755 irreducible k-points. The sums over the Fermi surface are at 300 K, without spin–orbit coupling. The plasma frequency is Drude's, unscreened. All electrons are taken to have one mean free path λ, which isn't calculated. Correlations that make electrons heavier are left out.", "These are the figures of the magnetic order that is given, and can change much with that order.", "The remaining notes are on the crystal's structure and ground state.", "r²SCAN puts the magnetic metals Cr, Fe and Co too low in energy beside many of their compounds, so one that has been made can seem unstable, most of all where that element is among its competing phases.", "r²SCAN can give a metal moments that are too large, or that the real one lacks, and can choose the wrong order."], "caution": "The crystal's structure or ground state is in some doubt; see the notes after the results.", "structure": {"cell": {"a": 2.961, "c": 13.175}, "sites": [["Ti", "2d", "1/3", "2/3", 0.0892], ["Cr", "2d", "1/3", "2/3", 0.4204], ["Al", "2d", "1/3", "2/3", 0.7363], ["C", "1a", 0, 0, 0], ["C", "1b", 0, 0, 0.5]], "relaxed_in": "r²SCAN", "starting_structure": "a calculated one from the Open Quantum Materials Database"}, "values": {"plasma_frequency_eV": 2.6, "rms_fermi_velocity_1e5_m_per_s": 2.85, "resistivity_times_mean_free_path_1e-16_ohm_m2": 22.4, "lowest_plasma_frequency_eV": 1.23, "highest_plasma_frequency_eV": 3.06, "resistivity_times_mean_free_path_along_best_axis_1e-16_ohm_m2": 16.4, "resistivity_times_mean_free_path_along_worst_axis_1e-16_ohm_m2": 82.7}, "ground_state": {"method": "r²SCAN", "program": "dft", "energy_above_hull_meV_per_atom": 178, "magnetic_order": "antiferromagnetic"}, "notes_on_the_results": {"notes": ["The plasma frequency is 3.06 eV in the ab plane and 1.23 along c, with a root mean square of 2.60. On their own k-mesh, these sums have 0.40 states per eV and atom at the Fermi level.", "The resistivity times λ is 16.4 × 10⁻¹⁶ Ω m² in the ab plane and 82.7 along c, with a harmonic mean of 22.4.", "The remaining notes are on the crystal's structure and ground state.", "In its magnetic order, a distortion strains the crystal by up to 0.6% and shifts atoms by up to 0.03 Å, which is averaged out in the structure that is given."]}, "run_times": {"this_property": ["r²SCAN single point with band energies, 24 runs (16 atoms, 480 k-points, spin-polarised): from 34 s (bands at 320 k-points) to 2.4 min (bands at 646 k-points) on 16 vCPUs, summing to 39 min.", "BoltzTraP2, band interpolation and Boltzmann transport, 4 runs (16 atoms, 14 bands): from 6 s (137 irreducible k-points) to 31 s (2,599 irreducible k-points) on 4 vCPUs (Intel Xeon), summing to 50 s.", "BoltzTraP2, band interpolation and Boltzmann transport (16 atoms, 14 bands, 7,755 irreducible k-points): 2.4 min on 32 vCPUs (AMD EPYC).", "Together these used 12 vCPU-hours."]}}